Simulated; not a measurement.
{"material": "amorphous SmTaO₄ on GaN", "family": "amorphous insulators on GaN and silicon carbide", "design": {"channel": "GaN", "host": "Ta", "guest": "Sm", "share": 0.5, "nitrogen": 0}, "what": "one cell of amorphous SmTaO₄", "formula": "Sm16Ta16O64", "method": "Quenched from the melt with the learned potential PET-MAD, which also gave the vibrations, and relaxed with its cell in r²SCAN (our DFT code). The gap with vibrations is from one snapshot, so its difference from the gap at rest is noisy. A gap is at Γ. It passes over one filled level for every 20 anions, and up to as many empty ones that are spread over fewer than ten atoms. The optical permittivity is from r²SCAN in VASP.", "check_against_measurements": {"summary": "Barriers for holes were compared with 18 photoemission values from three groups, mostly of simple oxides on GaN. A change of insulator within one group's values was 0.63 eV off, against 1.03 eV for predicting no change, but among the metal oxides alone it was hardly better than predicting no change. Barriers for electrons failed the same check (1.6 eV off, no better than no change), and oxynitrides, the interface's own dipole and the other properties are unchecked.", "properties": {"barrier for holes": {"bar": "missed, with an error in a change of 0.63 eV, where 0.5 was allowed and predicting no change gives 1.03", "least_change_taken_as_resolved": "0.65 eV"}}, "failed": {"barrier for electrons": "an error in a change of 1.63 eV, against a bar of 0.50 and 1.60 for predicting no change"}}, "caveats": ["The learned potential treated Sm as Y. DFT has Sm with its 4f shell in the core, so the edges leave out any 4f levels.", "The hybrid's gaps of these glasses can miss those of real films by about 2 eV either way. Silica's is 9.9 eV against a measured 8.9 (Afanas'ev and Stesmans, 2000), and MgO's barriers on GaN are 2.3 eV for holes and 0.1 for electrons, against a measured 1.2 and 2.8 (Supardan and colleagues, 2019)."], "caution": "Some of these results are doubtful; see the notes after them.", "quench_ps": 14.1, "partly_crystallised": false, "density_g_cm3": 7.399, "optical_permittivity_zz": 3.921, "gap_ev": {"r2scan": 4.09, "hse06": 5.168, "dielectric_dependent_pbe0": 5.982, "dielectric_dependent_pbe0_with_vibrations": 5.763}, "cations": {"Sm": {"anions_around": 7.25, "median_bond_angstrom": 2.402}, "Ta": {"anions_around": 5.312, "median_bond_angstrom": 1.944}}, "largest_force_left_ev_angstrom": 0.045, "structure_from_learned_potential": {"lattice_angstrom": [[11.175, 0.0, 0.0], [0.0, 11.175, 0.0], [0.0, 0.0, 11.175]], "sites_fractional": [["Ta", 0.0406, 0.8368, 0.7137], ["Sm", 0.0052, 0.3196, 0.7223], ["O", 0.934, 0.2407, 0.0723], ["Sm", 0.2088, 0.3329, 0.0366], ["O", 0.6965, 0.2237, 0.9248], ["O", 0.1395, 0.5159, 0.9677], ["O", 0.581, 0.4573, 0.2519], ["Sm", 0.5221, 0.1798, 0.0353], ["O", 0.7474, 0.6716, 0.855], ["Ta", 0.0107, 0.0507, 0.9626], ["O", 0.6344, 0.0974, 0.4653], ["O", 0.0246, 0.7295, 0.8455], ["Sm", 0.5814, 0.2715, 0.3555], ["O", 0.1867, 0.7751, 0.408], ["O", 0.2288, 0.4857, 0.4871], ["O", 0.0771, 0.5133, 0.7084], ["O", 0.5225, 0.7664, 0.9017], ["O", 0.3506, 0.0021, 0.7123], ["O", 0.0278, 0.7712, 0.1591], ["O", 0.0026, 0.9744, 0.8006], ["Sm", 0.8478, 0.1615, 0.2296], ["O", 0.456, 0.6053, 0.4425], ["Ta", 0.7923, 0.0568, 0.4871], ["O", 0.9287, 0.7735, 0.3679], ["Ta", 0.7584, 0.1206, 0.792], ["O", 0.1808, 0.3374, 0.8311], ["Ta", 0.4303, 0.1489, 0.7285], ["O", 0.7961, 0.4066, 0.1441], ["O", 0.5209, 0.6454, 0.1065], ["O", 0.4674, 0.8723, 0.4463], ["Sm", 0.3565, 0.8312, 0.8197], ["Ta", 0.0968, 0.6981, 0.295], ["Ta", 0.8167, 0.7347, 0.4856], ["Ta", 0.1136, 0.4141, 0.4005], ["O", 0.9815, 0.3745, 0.5044], ["O", 0.7748, 0.6575, 0.1626], ["O", 0.6232, 0.3982, 0.5161], ["Ta", 0.6718, 0.5345, 0.134], ["O", 0.4675, 0.7726, 0.6562], ["O", 0.1432, 0.146, 0.9934], ["O", 0.0309, 0.5456, 0.328], ["Sm", 0.8391, 0.8406, 0.1893], ["Sm", 0.2718, 0.0064, 0.0879], ["Ta", 0.8202, 0.3337, 0.9928], ["O", 0.4111, 0.2227, 0.8741], ["O", 0.3761, 0.4469, 0.0458], ["O", 0.4704, 0.9959, 0.9974], ["Sm", 0.8924, 0.5882, 0.7799], ["O", 0.1129, 0.9216, 0.9945], ["O", 0.6504, 0.4612, 0.9789], ["O", 0.4449, 0.1216, 0.3232], ["O", 0.8162, 0.5648, 0.455], ["O", 0.9511, 0.1067, 0.4179], ["Ta", 0.5395, 0.7323, 0.5046], ["Ta", 0.1011, 0.0981, 0.5056], ["O", 0.5954, 0.1139, 0.731], ["O", 0.6804, 0.6913, 0.6037], ["O", 0.7868, 0.2744, 0.3945], ["O", 0.2618, 0.061, 0.4625], ["O", 0.4048, 0.248, 0.6023], ["O", 0.9032, 0.0095, 0.0891], ["Sm", 0.2876, 0.8841, 0.5314], ["Ta", 0.2091, 0.5024, 0.8088], ["Ta", 0.7934, 0.4065, 0.5092], ["Ta", 0.2946, 0.1953, 0.3058], ["O", 0.9106, 0.1832, 0.8552], ["O", 0.1966, 0.372, 0.2418], ["O", 0.2947, 0.6486, 0.8694], ["O", 0.6456, 0.8788, 0.1356], ["O", 0.3473, 0.206, 0.1313], ["O", 0.3739, 0.4791, 0.7432], ["O", 0.8261, 0.4154, 0.6732], ["O", 0.2026, 0.8009, 0.6978], ["O", 0.9117, 0.4265, 0.8952], ["O", 0.6532, 0.1738, 0.1904], ["Sm", 0.4741, 0.5527, 0.9166], ["Sm", 0.6631, 0.805, 0.7702], ["Sm", 0.4144, 0.435, 0.5522], ["O", 0.2244, 0.6407, 0.1992], ["O", 0.822, 0.1504, 0.6344], ["O", 0.4181, 0.8891, 0.208], ["O", 0.1866, 0.0828, 0.2437], ["O", 0.7604, 0.9668, 0.8379], ["O", 0.3959, 0.3482, 0.362], ["O", 0.0761, 0.9378, 0.5635], ["Sm", 0.38, 0.5089, 0.2331], ["Sm", 0.1535, 0.7112, 0.012], ["O", 0.3196, 0.8217, 0.0162], ["Sm", 0.5724, 0.9714, 0.3089], ["O", 0.0995, 0.1713, 0.6486], ["Ta", 0.497, 0.8282, 0.0737], ["O", 0.7867, 0.9068, 0.5592], ["O", 0.9249, 0.7338, 0.6293], ["O", 0.1593, 0.2463, 0.4198], ["O", 0.6746, 0.7735, 0.3903], ["O", 0.7827, 0.9907, 0.3198]]}, "structure_after_r2scan": {"lattice_angstrom": [[10.694, -0.348, 0.34], [-0.348, 11.639, -0.27], [0.34, -0.27, 11.432]], "sites_fractional": [["Ta", 0.0205, 0.7993, 0.7595], ["Sm", 0.9936, 0.2903, 0.721], ["O", 0.9829, 0.2669, 0.0965], ["Sm", 0.2087, 0.3135, 0.025], ["O", 0.6853, 0.2084, 0.9424], ["O", 0.1331, 0.4966, 0.9756], ["O", 0.5869, 0.5091, 0.2417], ["Sm", 0.5006, 0.1461, 0.052], ["O", 0.6567, 0.6189, 0.7855], ["Ta", 0.0096, 0.017, 0.9392], ["O", 0.6377, 0.0987, 0.4864], ["O", 0.9674, 0.6887, 0.8707], ["Sm", 0.6386, 0.334, 0.2931], ["O", 0.2317, 0.7637, 0.4068], ["O", 0.2431, 0.4948, 0.5125], ["O", 0.0497, 0.496, 0.7303], ["O", 0.5023, 0.7721, 0.8943], ["O", 0.3317, 0.0163, 0.7158], ["O", 0.0731, 0.8173, 0.1924], ["O", 0.9635, 0.9471, 0.7827], ["Sm", 0.9183, 0.1581, 0.257], ["O", 0.4483, 0.6114, 0.4247], ["Ta", 0.7871, 0.0438, 0.5099], ["O", 0.9428, 0.7605, 0.3766], ["Ta", 0.7399, 0.1014, 0.8169], ["O", 0.1728, 0.3288, 0.8251], ["Ta", 0.4149, 0.1593, 0.751], ["O", 0.7726, 0.4174, 0.1313], ["O", 0.5353, 0.6722, 0.093], ["O", 0.4745, 0.8717, 0.4072], ["Sm", 0.3241, 0.8491, 0.8313], ["Ta", 0.1138, 0.707, 0.3131], ["Ta", 0.8188, 0.7247, 0.4973], ["Ta", 0.1315, 0.4217, 0.4212], ["O", 0.9952, 0.37, 0.5233], ["O", 0.8214, 0.6668, 0.1195], ["O", 0.6381, 0.4057, 0.4888], ["Ta", 0.6764, 0.5714, 0.1113], ["O", 0.464, 0.8, 0.627], ["O", 0.1542, 0.0956, 0.9806], ["O", 0.0623, 0.5538, 0.3614], ["Sm", 0.842, 0.8404, 0.2132], ["Sm", 0.2074, 0.984, 0.1451], ["Ta", 0.8283, 0.2927, 0.0355], ["O", 0.3888, 0.2173, 0.9051], ["O", 0.38, 0.4457, 0.0487], ["O", 0.4749, 0.9778, 0.9523], ["Sm", 0.83, 0.5332, 0.8164], ["O", 0.1114, 0.8731, 0.9167], ["O", 0.6629, 0.5009, 0.9646], ["O", 0.4978, 0.1798, 0.2619], ["O", 0.8473, 0.5647, 0.4846], ["O", 0.9407, 0.1311, 0.458], ["Ta", 0.5356, 0.7404, 0.4724], ["Ta", 0.1173, 0.1074, 0.4778], ["O", 0.5808, 0.117, 0.7498], ["O", 0.6551, 0.6751, 0.5698], ["O", 0.8276, 0.3102, 0.3698], ["O", 0.3108, 0.0879, 0.413], ["O", 0.412, 0.2617, 0.6369], ["O", 0.9398, 0.9863, 0.089], ["Sm", 0.301, 0.9098, 0.5339], ["Ta", 0.1916, 0.4944, 0.8142], ["Ta", 0.8114, 0.408, 0.5112], ["Ta", 0.3197, 0.2238, 0.3107], ["O", 0.9087, 0.1412, 0.8917], ["O", 0.2087, 0.373, 0.2618], ["O", 0.2558, 0.6574, 0.86], ["O", 0.6401, 0.8903, 0.1406], ["O", 0.3072, 0.1868, 0.1445], ["O", 0.3656, 0.4873, 0.7476], ["O", 0.8035, 0.3852, 0.6719], ["O", 0.1785, 0.8038, 0.6845], ["O", 0.8823, 0.3687, 0.898], ["O", 0.7358, 0.1889, 0.1583], ["Sm", 0.4791, 0.5703, 0.9013], ["Sm", 0.6459, 0.7949, 0.7398], ["Sm", 0.4336, 0.4371, 0.5574], ["O", 0.2125, 0.6361, 0.1908], ["O", 0.8224, 0.1248, 0.6653], ["O", 0.4184, 0.9697, 0.1716], ["O", 0.1213, 0.1094, 0.2863], ["O", 0.7215, 0.9527, 0.8525], ["O", 0.4198, 0.3602, 0.3572], ["O", 0.1073, 0.952, 0.4959], ["Sm", 0.3733, 0.5216, 0.2293], ["Sm", 0.1251, 0.6896, 0.022], ["O", 0.3077, 0.8145, 0.0448], ["Sm", 0.5738, 0.0099, 0.304], ["O", 0.1113, 0.1548, 0.6332], ["Ta", 0.4887, 0.8515, 0.0561], ["O", 0.7633, 0.8909, 0.5602], ["O", 0.897, 0.7409, 0.6505], ["O", 0.2006, 0.2687, 0.4467], ["O", 0.6986, 0.7561, 0.373], ["O", 0.795, 0.9979, 0.336]]}, "notes_on_the_results": {"known_limit": "Against 12 measured cases on GaN and SiC, ten of this method's conduction edges were within about 0.8 eV, as often high as low. MgO's was about 3 eV too low, and that of an oxide of Al and Ti 1.5 eV too high. So a change in the barrier for electrons between insulators was no better than predicting none. Where our DFT code holds a lanthanide's 4f shell in the core, it uses pslibrary's PAW files with an added f projector. That projector was set by agreement with VASP, so a repeat in VASP isn't wholly independent. "}, "run_times": ["r²SCAN and HSE06 on the channel's crystal in our DFT code (4 atoms): 11 s on 16 vCPUs (Intel Xeon).", "melt, quench and vibrations of the glass with PET-MAD, 6 runs (96 atoms): 1,898 to 2,671 s each on 4 vCPUs (AMD EPYC, Intel Xeon).", "r²SCAN relaxation of the glass in our DFT code, 6 runs (96 atoms): 141 to 667 s each on 16 vCPUs (AMD EPYC, Intel Xeon).", "levels of the glass in our DFT code, once with HSE06 and twice with dielectric-dependent PBE0, 6 runs (96 atoms): 195 to 432 s each on 16 vCPUs (AMD EPYC, Intel Xeon).", "melt and quench of the insulator on the channel with PET-MAD, 10 runs (279 atoms): 646 to 1,479 s each on 16 vCPUs (AMD EPYC, Intel Xeon).", "r²SCAN relaxation of the stack in our DFT code, 10 runs (369 atoms): 610 to 1,834 s each on 16 vCPUs (AMD EPYC, Intel Xeon)."]}